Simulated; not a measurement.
{"material": "amorphous As₅₀S₅₀", "family": "infrared chalcogenide glasses", "design": {"base": "S", "second": "As", "second_percent": 50, "third": null, "third_percent": 0, "fourth": null, "fourth_percent": 0}, "nominal_atomic_percent": {"As": 50.0, "S": 50.0}, "method": "One cell of this glass, which learned potentials quenched from the melt and DFT then relaxed. One cell's values scatter about the glass's. The melts were cooled under a load, which was chosen to bring six trial glasses near their measured densities. So fast a quench leaves more disorder than a real glass has, and the composition may really crystallise or unmix. VASP then calculated the cells in r²SCAN+rVV10 at one k-point, without spin. A cell counts as relaxed if no force is over 0.15 eV/Å. A learned potential proposes how the ions follow a strain or a field, and directions in which it slides are pinned. That can leave one cell's modulus a fifth too high. The moduli are Voigt's averages, an upper bound. Neighbours are counted within 0.4 Å of the sum of their covalent radii but not across four-membered rings, and their means are over the atoms. The mean bond length averages each kind of bond's median. The formation energy is from the elements' crystals and molecules, whose runs had their own cutoff and k-meshes, with no correction. The electrons' responses are plain r²SCAN's. The spectrum is of independent electrons on a finer mesh, with the empty bands raised by HSE06's shift. Tauc's line is fitted where α is 100,000 to 400,000 per cm. The index is at 1550 nm, from that spectrum alone. The index leaves out the defects' absorption, below the Tauc gap or under 0.25 eV in r²SCAN. A nearly gapless cell's index can be a fifth from the others'.", "check_against_measurements": {"summary": "Against measurements on chalcogenide films and glasses, this method's mean error, and its root-mean-square error in a change, were: density 3% low and 4% (32 cases, and 1 with no value); Young's modulus 14% low and 20% (32 cases); index 7% high and 11% (18 cases); dielectric constant κ 4% high and 24% (8 cases, and 2 with no value); Tauc gap 22% low and 29% (27 cases). Over amorphous materials of all sorts, they were 1% high and 2% for 50 bond lengths, and 1% high and 13% for 53 coordination numbers. Between like materials the Tauc gap did no better than predicting no change. There were too few cases to judge dielectric constant κ. No formation energy or thermal conductivity was compared.", "properties": {"density": {"bar": "met", "least_change_taken_as_resolved": "10%"}, "Young's modulus": {"bar": "missed, with an error in a change of 20%, against a bar of 13% and 44% for predicting no change", "least_change_taken_as_resolved": "22%"}, "refractive index": {"bar": "missed, with an error in a change of 11%, against a bar of 3.5% and 22% for predicting no change", "least_change_taken_as_resolved": "13%"}, "mean bond length": {"bar": "missed, with an error in a change of 2.7% among films, against a bar of 2% and 22% for predicting no change", "least_change_taken_as_resolved": "4%"}, "mean coordination number": {"bar": "missed, with an error in a change of 13% (15% among films), against a bar of 10% and 69% for predicting no change", "least_change_taken_as_resolved": "17%"}}, "failed": {"Tauc gap, between like materials": "an error in a change of 29%, against a bar of 9% and 24% for predicting no change"}}, "atoms_in_the_cell": {"As": 50, "S": 50}, "density_g_per_cm3": 3.407, "youngs_modulus_gpa": 16.278, "mean_coordination": 2.5, "mean_bond_length_angstrom": 2.323, "formation_energy_ev_per_atom": -0.028, "static_dielectric_constant": 8.568, "refractive_index": 2.63, "tauc_gap_ev": 1.731, "bulk_modulus_gpa": 13.498, "shear_modulus_gpa": 6.266, "electronic_dielectric_constant": 6.605, "hse06_gap_between_levels_at_gamma_ev": 1.728, "failures": [], "structure_from_the_learned_potential": {"cubic_cell_side_angstrom": 13.871, "positions_angstrom": {"As": [[5.458, 3.529, 9.963], [4.79, 1.071, 5.26], [3.445, 10.511, 5.074], [6.195, 9.549, 3.199], [6.081, 2.271, 0.526], [10.82, 10.599, 11.497], [5.169, 7.237, 2.842], [6.628, 0.441, 3.585], [6.475, 6.544, 10.512], [9.027, 8.269, 1.568], [4.622, 7.037, 5.267], [11.001, 12.961, 1.193], [9.981, 6.855, 5.422], [3.03, 10.103, 0.325], [1.959, 11.18, 12.228], [9.196, 11.625, 9.892], [0.039, 12.312, 13.286], [12.784, 0.105, 2.782], [0.854, 7.728, 12.882], [3.115, 5.235, 8.038], [10.793, 11.519, 4.139], [1.997, 9.823, 6.977], [2.932, 3.322, 13.467], [5.224, 10.082, 12.92], [6.911, 0.385, 11.572], [9.55, 7.676, 9.954], [11.766, 4.279, 4.082], [6.74, 1.749, 6.682], [8.734, 9.478, 12.465], [6.686, 5.558, 5.318], [11.43, 2.67, 0.624], [1.961, 13.555, 6.778], [12.028, 1.966, 11.489], [2.062, 13.436, 1.992], [10.215, 2.498, 8.331], [12.66, 2.517, 5.771], [7.854, 9.529, 10.146], [12.273, 7.877, 1.639], [13.77, 0.19, 8.119], [1.045, 7.43, 9.319], [12.182, 9.004, 7.039], [11.127, 4.314, 11.376], [2.034, 2.899, 3.983], [1.6, 5.577, 1.433], [1.118, 8.096, 5.332], [4.558, 0.351, 8.908], [0.49, 11.614, 6.215], [1.003, 0.385, 10.34], [5.53, 9.304, 5.601], [4.281, 7.37, 11.432]], "S": [[6.222, 4.671, 11.799], [3.326, 12.433, 8.218], [3.339, 7.362, 8.881], [4.898, 13.325, 10.963], [0.533, 9.561, 11.555], [9.961, 3.991, 13.328], [6.625, 13.782, 8.057], [3.913, 2.018, 1.196], [11.416, 6.904, 7.252], [3.613, 5.347, 0.382], [9.491, 4.016, 9.818], [11.447, 8.898, 10.184], [4.38, 9.57, 10.869], [0.997, 3.055, 6.026], [9.288, 7.318, 12.2], [2.281, 9.133, 3.66], [10.858, 9.618, 1.238], [1.218, 0.287, 13.863], [0.854, 5.544, 8.064], [13.223, 13.005, 11.257], [9.364, 12.556, 2.707], [9.854, 4.602, 5.245], [11.853, 13.446, 4.721], [5.746, 7.924, 13.275], [0.914, 3.568, 0.621], [1.809, 5.137, 3.63], [6.104, 5.247, 8.628], [7.057, 2.375, 2.528], [12.899, 8.92, 4.847], [12.607, 7.074, 13.408], [0.204, 2.484, 10.73], [10.643, 2.787, 2.783], [10.044, 0.925, 0.296], [8.38, 9.096, 3.575], [8.342, 12.51, 11.821], [13.27, 11.859, 8.193], [0.823, 6.198, 11.21], [0.316, 12.14, 2.626], [12.144, 3.539, 7.728], [9.966, 9.667, 6.738], [10.489, 6.564, 2.108], [10.929, 0.938, 9.797], [6.489, 0.105, 13.785], [7.997, 6.998, 6.503], [4.149, 3.177, 4.816], [8.187, 0.872, 5.187], [3.666, 11.933, 1.506], [7.008, 5.936, 3.083], [3.231, 3.944, 9.943], [9.746, 11.612, 6.166]]}}, "structure_relaxed_by_dft": {"cubic_cell_side_angstrom": 13.763, "positions_angstrom": {"As": [[5.468, 3.44, 9.872], [4.754, 0.84, 5.232], [3.343, 10.492, 4.861], [6.131, 9.53, 2.975], [5.98, 2.268, 0.594], [10.781, 10.553, 11.505], [4.973, 7.235, 2.712], [6.619, 0.437, 3.508], [6.473, 6.444, 10.3], [9.052, 8.194, 1.464], [4.505, 7.061, 5.165], [10.923, 12.867, 1.169], [9.905, 6.825, 5.406], [2.893, 9.997, 0.323], [2.0, 11.126, 12.062], [9.254, 11.705, 9.88], [0.032, 12.102, 13.206], [12.647, 0.006, 2.888], [0.92, 7.66, 12.658], [3.134, 5.117, 7.92], [10.448, 11.364, 4.102], [2.001, 9.723, 6.826], [2.95, 3.183, 13.396], [5.138, 9.919, 12.828], [6.932, 0.437, 11.608], [9.46, 7.778, 9.798], [11.685, 4.253, 4.049], [6.668, 1.536, 6.697], [8.611, 9.514, 12.353], [6.551, 5.558, 5.132], [11.37, 2.74, 0.613], [2.057, 13.4, 6.875], [11.965, 2.147, 11.418], [1.91, 13.219, 2.134], [10.074, 2.582, 8.297], [12.48, 2.49, 5.754], [7.808, 9.673, 9.979], [12.329, 7.902, 1.63], [13.715, 0.169, 8.15], [1.042, 7.353, 9.095], [12.058, 8.996, 6.995], [11.039, 4.491, 11.295], [2.043, 2.805, 3.997], [1.854, 5.582, 1.473], [1.004, 8.048, 5.171], [4.618, 0.189, 8.958], [0.487, 11.552, 6.22], [0.982, 0.436, 10.398], [5.474, 9.339, 5.39], [4.293, 7.192, 11.288]], "S": [[6.268, 4.63, 11.673], [3.324, 12.193, 8.349], [3.343, 7.273, 8.727], [4.964, 13.175, 11.058], [0.551, 9.512, 11.378], [9.864, 4.061, 13.247], [6.658, 13.465, 8.08], [3.848, 1.856, 1.281], [11.37, 6.867, 7.219], [3.815, 5.141, 0.423], [9.391, 4.146, 9.742], [11.39, 8.932, 10.092], [4.298, 9.421, 10.77], [0.972, 2.865, 6.031], [9.177, 7.353, 12.021], [2.202, 9.03, 3.489], [10.86, 9.58, 1.126], [0.973, 0.264, 0.199], [0.874, 5.47, 7.833], [13.018, 13.041, 11.309], [9.184, 12.496, 2.572], [9.752, 4.574, 5.184], [11.586, 13.236, 4.756], [5.705, 7.778, 13.152], [0.96, 3.68, 0.593], [1.939, 5.06, 3.683], [6.106, 5.076, 8.442], [6.966, 2.463, 2.593], [12.694, 8.983, 4.773], [12.62, 6.983, 13.327], [0.247, 2.588, 10.593], [10.623, 2.703, 2.774], [10.059, 0.957, 0.199], [8.281, 9.006, 3.452], [8.442, 12.519, 11.849], [13.223, 11.718, 8.273], [0.756, 6.14, 10.977], [0.2, 11.855, 2.71], [12.01, 3.587, 7.667], [9.811, 9.546, 6.73], [10.557, 6.593, 2.175], [10.8, 1.076, 9.803], [6.578, 0.146, 0.06], [7.826, 7.024, 6.332], [4.104, 2.975, 4.946], [8.14, 0.718, 5.169], [3.569, 11.85, 1.447], [6.812, 5.935, 2.881], [3.226, 3.874, 9.852], [9.393, 11.449, 6.15]]}}, "run_times": ["melt and quench on a learned NEP in LAMMPS, and an anneal on PET-MAD-S 1.6, 6 runs (100 atoms): 1,675 to 1,736 s each on 4 vCPUs (AMD EPYC).", "r²SCAN+rVV10 relaxation in VASP, 6 runs (100 atoms): 308 to 1,098 s each on 16 vCPUs (AMD EPYC, Intel Xeon).", "r²SCAN response to a field in VASP, 3 runs (100 atoms): 1,022 to 1,835 s each on 16 vCPUs (AMD EPYC, Intel Xeon).", "r²SCAN+rVV10 force constants in VASP, 3 runs (100 atoms): 373 to 433 s each on 16 vCPUs (AMD EPYC).", "r²SCAN+rVV10 elastic constants in VASP, 6 runs (100 atoms): 859 to 1,997 s each on 16 vCPUs (AMD EPYC, Intel Xeon).", "HSE06 levels in VASP, 4 runs (100 atoms): 149 to 229 s each on 16 vCPUs (AMD EPYC).", "r²SCAN optical spectrum in VASP, 4 runs (100 atoms): 409 to 986 s each on 16 vCPUs (AMD EPYC, Intel Xeon).", "r²SCAN response to a field in VASP, with no result: 3,885 s on 16 vCPUs (Intel Xeon)."]}